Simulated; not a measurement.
{"formula": "Y8Sn3AsTe4", "space_group": "R-3m", "property": "Mössbauer parameters", "of": {"nucleus": "119Sn"}, "method": {"name": "r²SCAN+rVV10", "program": "dft", "known_error": "In our tests its isomer shifts missed 27 measured ones by 0.12 mm/s on average, and its splittings were typically a quarter off, and too large for tin(II)."}, "notes": ["The parameters are for atoms at rest. Velocities are for the γ ray of 23.87 keV. The splitting has the sign of eQVzz, for the excited level's tabulated quadrupole moment Q of −132 mb (Stone, IAEA, INDC(NDS)-0833, 2021).", "The isomer shift is against CaSnO₃ or SnO₂, from the density at the nucleus by a straight line that is fitted to the measured shifts of 27 sites. How well it ranks similar crystals hasn't been tested.", "Spin–orbit coupling is left out, which can move the gradients at and beside Sn and Te. In our tests it moved some heavy elements' by next to nothing, and Bi's in Bi₂Se₃ by over half."], "values": {"sites": {"Sn": {"isomer_shift_mm_per_s": 1.87, "quadrupole_splitting_mm_per_s": -0.1, "Vzz_1e21_V_per_m2": 1.21, "asymmetry": 0.53, "Vzz_axis": "at 70° to its shortest bond (to Y)"}}}, "structure": {"cell": {"a": 8.675, "c": 21.402}, "sites": [["Y", "6c", 0, 0, 0.2456], ["Y", "18h", 0.1637, 0.8363, 0.5764], ["Sn", "9d", 0.5, 0, 0.5], ["As", "3b", 0, 0, 0.5], ["Te", "3a", 0, 0, 0], ["Te", "9e", 0.5, 0, 0]], "relaxed_in": "r²SCAN+rVV10", "starting_structure": "a calculated one from the Alexandria database"}, "ground_state": {"method": "r²SCAN+rVV10", "program": "dft", "energy_above_hull_meV_per_atom": 11, "magnetic_order": "none"}, "notes_on_the_results": {"notes": ["At Sn, a coarser mesh of k-points changes the quadrupole splitting by 0.01 mm/s.", "By Löwdin's projections, Sn's valence shell holds 1.37 s and 3.41 p electrons, of which the p orbital along the axis of Vzz holds 1.15 electrons, and the two across it 1.13 each on average. These counts move charge from anions to cations, so they compare only between sites with like neighbours, and to about 0.03 electron. In our tests an imbalance of under 0.2 electron followed the gradient poorly. In a few test crystals an s electron was worth about +3.6 mm/s of shift, and a p electron −0.4."]}, "run_times": {"this_property": ["r²SCAN+rVV10 single point with electric field gradients, 2 runs (16 atoms): 14 s (6×6×6 k-mesh) and 17 s (432 k-points) on 16 vCPUs (AMD EPYC).", "r²SCAN+rVV10 single point (16 atoms, 8×8×8 k-mesh): 25 s on 16 vCPUs (AMD EPYC).", "Together these used 15 vCPU-minutes."]}}